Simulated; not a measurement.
{"formula": "LiTl2LuBr6", "space_group": "P2_1/c", "property": "relaxed structure and formation energy", "method": {"name": "r²SCAN+rVV10", "program": "our DFT code"}, "notes": ["A learned potential took the relaxation's first steps, and DFT finished it. No distortion of lower symmetry was looked for, except any that an order of spins or orbitals brings, so the crystal may be unstable against one.", "The values with spin–orbit coupling rest on a further run, with no atom moved. All the others leave it out. In our tests on six compounds, our DFT code and VASP differed by 0.01 eV per atom on average in the coupling's effect on the formation energy.", "The hull is built from a list of measured and predicted phases of these elements, in the same method. Most of those were relaxed by a learned potential and then loosely by DFT, which in a few left the potential's cell as it was.", "Without spin–orbit coupling, which lowers free atoms of Tl, Pb, Bi and Po, the cohesive energy is too high.", "A label such as Br1 counts that element's sites, in the structure's order.", "The formation energy is relative to bcc Li, hcp Tl, hcp Lu (ferromagnetic in r²SCAN+rVV10, unlike the real metal; the moments lower that metal by about 25 meV per Lu atom) and solid Br₂.", "Without spin–orbit coupling, the gap in r²SCAN+rVV10 of a halide of Tl or Pb is typically about 10% too narrow.", "With spin–orbit coupling a gap in r²SCAN+rVV10 is usually too narrow, so it needn't be nearer the real one than the gap without."], "caution": "Some of these results are doubtful; see the notes after them.", "values": {"formation_energy_eV_per_atom": -1.571, "energy_above_hull_meV_per_atom": 0, "cohesive_energy_eV_per_atom": 3.55, "band_gap_eV": 3.96, "gap_is_direct": false, "least_direct_gap_eV": 4.26, "density_g_per_cm3": 5.95, "volume_Å3_per_atom": 29.84, "magnetic_order": "none", "formation_energy_with_spin_orbit_eV_per_atom": -1.532, "band_gap_with_spin_orbit_eV": 3.69, "least_direct_gap_with_spin_orbit_eV": 3.94, "dimensions_of_bonding": 3, "is_polar": false, "nearest_neighbours_Å": {"Li–Br": 2.71, "Lu–Br": 2.73, "Tl–Br": 3.31}, "neighbours": {"Li": "6 Br (2 at 2.71, 2 at 2.73 and 2 at 2.74 Å) [LiBr₆ octahedron]", "Tl": "8 Br at 3.31 to 3.61 Å [1 more Br at 4.14 Å]", "Lu": "6 Br at 2.73 Å [LuBr₆ octahedron]", "Br1": "1 Lu at 2.73 Å, 1 Li at 2.74 Å and 3 Tl (1 at 3.31, 1 at 3.54 and 1 at 3.58 Å)", "Br2": "1 Li at 2.73 Å, 1 Lu at 2.73 Å and 3 Tl (1 at 3.34, 1 at 3.55 and 1 at 3.61 Å)", "Br3": "1 Li at 2.71 Å, 1 Lu at 2.73 Å and 2 Tl at 3.31 and 3.33 Å"}, "lowest_mixture_of_other_formulas": [{"formula": "Tl2LuBr5", "space_group": "Pnma", "share_of_atoms": 0.8, "formation_energy_eV_per_atom": -1.529, "structure_is_by_analogy": true}, {"formula": "LiBr", "space_group": "Fm-3m", "share_of_atoms": 0.2, "formation_energy_eV_per_atom": -1.736, "structure_is_from": "the Materials Project"}], "energy_above_that_mixture_meV_per_atom": -1}, "structure": {"cell": {"a": 7.355, "b": 7.628, "c": 12.892, "beta": 124.4}, "sites": [["Li", "2a", 0, 0, 0], ["Tl", "4e", 0.2284, 0.0674, 0.7484], ["Lu", "2d", 0.5, 0, 0.5], ["Br", "4e", 0.1599, 0.2006, 0.462], ["Br", "4e", 0.2658, 0.7016, 0.4639], ["Br", "4e", 0.326, 0.0064, 0.249]], "relaxed_in": "r²SCAN+rVV10", "before_relaxation": {"source": "a guess, made by putting other elements into another crystal's structure, and relaxing or resizing it with learned potentials", "space_group": "P-1", "cell": {"a": 7.616, "b": 7.628, "c": 10.614, "alpha": 89.89, "beta": 90, "gamma": 87.82}, "sites": [["Li", "1a", 0, 0, 0], ["Li", "1h", 0.5, 0.5, 0.5], ["Tl", "2i", 0.0041, 0.5039, 0.2442], ["Tl", "2i", 0.4945, 0.9917, 0.7357], ["Lu", "1b", 0, 0, 0.5], ["Lu", "1e", 0.5, 0.5, 0], ["Br", "2i", 0.0548, 0.9441, 0.751], ["Br", "2i", 0.2149, 0.2898, 0.0019], ["Br", "2i", 0.2503, 0.7465, 0.445], ["Br", "2i", 0.2515, 0.2459, 0.5003], ["Br", "2i", 0.2835, 0.7846, 0.0527], ["Br", "2i", 0.446, 0.5549, 0.7486]]}}, "notes_on_the_results": {"notes": ["The crystal's relaxation moved far from the starting structure.", "The crystal's relaxation began in space group P-1 with 20 atoms in the primitive cell, and ended within 0.03 Å of the higher symmetry of space group P2_1/c.", "Through its 6 Br, Li shares faces with 2 Tl, edges with 4 Tl, and corners with 2 Tl and 6 Lu. Through its 8 Br, Tl shares faces with 1 Li and 1 Lu, edges with 2 Li, 4 Tl and 2 Lu, and corners with 1 Li, 6 Tl and 1 Lu. Through its 6 Br, Lu shares faces with 2 Tl, edges with 4 Tl, and corners with 6 Li and 2 Tl.", "No other structure of this formula was found to lie lower.", "No moments survive from a start with parallel spins.", "The band gap is indirect, from a point near k = (0, 0.33, 0) to the zone-boundary point k = (0.5, 0, 0). The least direct gap lies at the zone-boundary point k = (0.5, 0, 0). Here k is in the reciprocal axes of the conventional cell."], "on_the_method": {"known_error": "On compounds with a large volume per atom in our tests, it missed measured formation enthalpies by 0.06 eV per atom and volumes by 1.7% on average. Its competing phases and elements may have used any of our builds. Put on one zero, their energies agreed within 0.13 meV per atom in nine of ten, but about one magnetic run in fifty ended in another state."}}, "run_times": {"relaxation_and_ground_state": ["The learned potential PET-MAD, first guess at the structure, which DFT may not use (20 atoms): 11 s on 4 vCPUs (AMD EPYC).", "Our DFT code, r²SCAN+rVV10 single point (20 atoms, 18 k-points, spin-polarised): 12 s on 16 vCPUs (Intel Xeon).", "Our DFT code, r²SCAN+rVV10 single point (20 atoms, 12 k-points): 14 s on 4 vCPUs (Intel Xeon).", "Our DFT code, r²SCAN+rVV10 relaxation, 3 runs (20 atoms): from 11 s (18 k-points, 3 steps) to 32 s (18 k-points, 8 steps) on 16 vCPUs (Intel Xeon), summing to 65 s.", "Our DFT code, r²SCAN+rVV10 single point with band energies, 3 runs (20 atoms, 18 k-points): from 18 s (bands at 52 k-points) to 23 s (bands at 72 k-points) on 16 vCPUs (Intel Xeon), summing to 59 s.", "Our DFT code, r²SCAN+rVV10+SOC single point with band energies, 2 runs (20 atoms, 12 k-points): 17 s (with a search for the band edges over many further k-points) and 24 s (bands at 14 k-points) on 16 vCPUs.", "Together these used 49 vCPU-minutes."]}}